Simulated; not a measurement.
{"formula": "CuAu3Zn8", "space_group": "Fmmm", "property": "Mössbauer parameters", "of": {"nucleus": "197Au"}, "method": {"name": "r²SCAN", "program": "dft", "known_error": "Those of linear gold(I) were 11 to 38% too small, and those of square-planar gold(III) up to 1.9 mm/s off, most of all where the measured one is near zero."}, "notes": ["Spin–orbit coupling is left out, which can move the gradients at and beside Au. In our tests it moved some heavy elements' by next to nothing, and Bi's in Bi₂Se₃ by over half.", "The line was fitted to shifts from −1.47 to +2.45 mm/s, so one outside that range may be further off."], "caution": "Some of these results are doubtful; see the notes after them.", "structure": {"cell": {"a": 6.242, "b": 8.737, "c": 14.122}, "sites": [["Cu", "4a", 0, 0, 0], ["Au", "4b", 0, 0, 0.5], ["Au", "8f", 0.25, 0.25, 0.25], ["Zn", "16m", 0, 0.2441, 0.0948], ["Zn", "16n", 0.2351, 0, 0.1476]], "relaxed_in": "r²SCAN", "starting_structure": "a calculated one from the Alexandria database"}, "values": {"sites": {"Au1": {"isomer_shift_mm_per_s": null, "quadrupole_splitting_mm_per_s": 2.21, "Vzz_1e21_V_per_m2": 20.8, "asymmetry": 0.05, "Vzz_axis": "along a"}, "Au2": {"isomer_shift_mm_per_s": null, "quadrupole_splitting_mm_per_s": 1.98, "Vzz_1e21_V_per_m2": 17.9, "asymmetry": 0.51, "Vzz_axis": "along a"}}}, "ground_state": {"method": "r²SCAN", "program": "dft", "energy_above_hull_meV_per_atom": 51, "magnetic_order": "none"}, "notes_on_the_results": {"notes": ["The parameters are for atoms at rest. Velocities are for the γ ray of 77.3 keV. The splitting has the sign of eQVzz, for the ground level's tabulated quadrupole moment Q of +547 mb (Stone, IAEA, INDC(NDS)-0833, 2021). A site's number counts its element's sites in the structure's order.", "At Au1 the isomer shift comes out as +4.08 mm/s.", "At Au1, a coarser mesh of k-points changes the quadrupole splitting by 0.12 mm/s.", "At Au2 the isomer shift comes out as +3.81 mm/s.", "By Löwdin's projections in the DFT code, Au1's d orbitals hold 9.78 electrons, and dxy + dx²−y² − (dxz + dyz)/2 − dz² is −0.04, with z along the axis of Vzz; Au2's d orbitals hold 9.79 electrons, and dxy + dx²−y² − (dxz + dyz)/2 − dz² is −0.04, with z along the axis of Vzz. These counts move charge from anions to cations, so they compare only between sites with like neighbours, and to about 0.03 electron. A positive imbalance makes Vzz more positive, but uneven p orbitals, which aren't counted, often outweigh it.", "The isomer shift is against a source in Pt, from the density at the nucleus by a straight line that is fitted to the measured shifts of 12 sites. It misses those by nearly a fifth of their range, so the shift isn't given as a value."]}, "run_times": {"this_property": ["r²SCAN single point with electric field gradients (12 atoms, 1,152 k-points): 94 s on 4 vCPUs (Intel Xeon).", "r²SCAN single point with electric field gradients on a coarser k-mesh as a check (12 atoms, 504 k-points): 25 s on 4 vCPUs (Intel Xeon).", "r²SCAN single point (12 atoms, 504 k-points): 27 s on 16 vCPUs (Intel Xeon).", "Together these used 15 vCPU-minutes."]}}